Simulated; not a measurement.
{"formula": "Ca2GeSiN4", "space_group": "I-4", "property": "elastic stiffness", "method": {"name": "r²SCAN, from the stresses under strains of about 1% with the atoms relaxed, at 0 K", "program": "dft", "known_error": "In our tests of r²SCAN on semiconductors and insulators without moments, the bulk modulus was typically 6% from the measured one (167 crystals), and the shear modulus 4%, mostly too high (57)."}, "notes": ["The constants are the independent ones, in Voigt's notation, with x along a and y in the plane of a and b.", "The first three moduli are a polycrystal's, as Hill's means of Reuss's and Voigt's bounds, and they give the sound speeds and the Debye temperature. The hydrostatic bulk modulus is a single crystal's, in the limit of zero pressure. The minimum conductivity is Cahill's estimate of what vibrations alone would carry in the same solid fully disordered, at high temperature, and isn't the crystal's.", "An elastically stable crystal can still have unstable vibrations.", "The remaining notes are on the crystal's structure and ground state.", "The gap in r²SCAN is typically 20 to 30% too narrow, by our tests."], "caution": "Some of these results are doubtful; see the notes after them.", "structure": {"cell": {"a": 5.327, "c": 7.068}, "sites": [["Ca", "2a", 0, 0, 0], ["Ca", "2c", 0, 0.5, 0.25], ["Ge", "2b", 0, 0, 0.5], ["Si", "2d", 0, 0.5, 0.75], ["N", "8g", 0.1591, 0.2599, 0.6295]], "relaxed_in": "r²SCAN", "starting_structure": "a calculated one from the Open Quantum Materials Database"}, "values": {"bulk_modulus_GPa": 138, "shear_modulus_GPa": 71.0, "young_modulus_GPa": 182, "poisson_ratio": 0.28, "elastically_stable": true, "elastic_constants_GPa": {"C11": 334, "C12": 73.3, "C13": 105, "C33": 129, "C44": 104, "C66": 35.6, "C16": 0.0}, "density_g_per_cm3": 3.92, "hydrostatic_bulk_modulus_GPa": 124, "bulk_modulus_bounds_GPa": [124, 151], "shear_modulus_bounds_GPa": [58.9, 83.1], "universal_anisotropy_index": 2.3, "bulk_over_shear_modulus": 1.94, "young_moduli_along_x_y_z_GPa": [248, 248, 74.7], "linear_compressibilities_along_x_y_z_per_TPa": [0.79, 0.79, 6.5], "longitudinal_sound_speed_km_per_s": 7.7, "transverse_sound_speed_km_per_s": 4.26, "mean_sound_speed_km_per_s": 4.74, "debye_temperature_K": 608, "minimum_lattice_thermal_conductivity_W_per_m_K": 1.7}, "ground_state": {"method": "r²SCAN", "program": "dft", "energy_above_hull_meV_per_atom": 16, "magnetic_order": "none"}, "notes_on_the_results": {"notes": ["The crystal is so anisotropic that its polycrystal's shear modulus, and what follows from that, is only a rough guide.", "The remaining notes are on the crystal's structure and ground state.", "The crystal lies 16 meV per atom above another structure of this formula, one from our own calculations in space group Pc."]}, "run_times": {"this_property": ["r²SCAN relaxation in a fixed cell for the elastic constants, 4 runs (8 atoms, 192 k-points): from 14 s (4 steps) to 16 s (5 steps) on 16 vCPUs (AMD EPYC), summing to 60 s.", "r²SCAN relaxation in a fixed cell for the elastic constants (8 atoms, 192 k-points, 1 step): 8 s on 4 vCPUs (AMD EPYC).", "Together these used 17 vCPU-minutes."]}}